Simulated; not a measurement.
{"material": "amorphous Ge₀.₆Al₀.₄O₁.₃₁N₀.₃₃ on Si", "family": "amorphous insulators on silicon, germanium and other cubic channels", "design": {"channel": "Si", "host": "Ge", "guest": "Al", "share": 0.4, "nitrogen": 0.2}, "what": "one periodic stack of amorphous Ge₀.₆Al₀.₄O₁.₃₁N₀.₃₃ and Si(001), with two interfaces", "formula": "Al20Ge30N20O76Si88", "method": "A stack is periodic, with two abrupt interfaces on Si(001), and has no native oxide, interlayer, hydrogen or fixed charge. The insulator has just enough extra anions to take the electrons of the faces' cut bonds. The insulator was melted and quenched between the faces by the learned potential PET-MAD, with every mass set to 25 u, under restraints that keep the channel whole, its back bonds free of anions, the anions apart and the film unpolarised. Then r²SCAN relaxed it for up to about eight steps at one k-point, with the channel's inner planes held, and lined up the two sides by the potentials at their atoms. The insulator's edges are medians over 6 cells of the glass alone, which PET-MAD quenched and r²SCAN relaxed. They are from PBE0 with 1/ε∞ of exact exchange, in one snapshot of PET-MAD's zero-point and 300 K vibrations. The channel's edges are HSE06's at r²SCAN's lattice, with the valence edge raised as spin–orbit coupling raises r²SCAN's. The code is our DFT code, but for the channel's lattice and spin–orbit shift and the glass's ε∞, which are VASP's.", "check_against_measurements": {"summary": "This method failed its check, against internal photoemission from one group on 12 channels and photoemission from seven groups on silicon. Between channels, a change in the insulator's conduction edge over the channel's valence edge was 0.68 eV off (root mean square), where 0.5 was allowed and predicting no change gives 0.70. A change of insulator was 0.69 eV off for electrons, against 0.64, and 0.87 for holes, against 0.92. Without silica, both were about twice as far off as predicting no change. Against internal photoemission, the conduction edges of insulators other than silica lay 0.5 eV too low on silicon, on average, and 0.5 eV too high on germanium. Barriers for holes were 0.7 eV too high on average, and Al₂O₃'s and HfO₂'s on silicon 0.9 to 2.3 eV too high. Nine of the alloy channels weren't compared, SiGe among them. The channel's gap, which the barrier for electrons subtracts, is unchecked, as are the density, the permittivity and the bonds.", "properties": {}}, "caveats": ["The potential feels no long-range field, and it sets where the ions near the interface end up, and so the interface's dipole. Melting eight pairs again in r²SCAN moved their mean barriers by up to 0.7 eV, and the standard errors leave that out.", "A stack has a gap if r²SCAN gives it over 0.3 eV at its one k-point. The others are averaged in, and the mean is unsound if they are the majority.", "By our own rule, a cell is partly crystallised if its cations' strongest Bragg peak is over half a perfect crystal's. Glassy ones have 0.15 to 0.4 of it, and some lie between.", "The hybrid's gaps of these glasses can miss those of real films by about 2 eV either way. Silica's is 9.9 eV against a measured 8.9 (Afanas'ev and Stesmans, 2000)."], "this_stack": {"electron_barrier_ev": null, "hole_barrier_ev": null, "r2scan_gap_at_one_k_point_ev": 0.009}, "mean_of_all_stacks": {"electron_barrier_ev": null, "hole_barrier_ev": null, "percent_with_a_gap": 20.0}, "partly_crystallised": false, "strongest_bragg_peak_of_the_cations": 0.207, "mean_atom_of_the_channel_faces": {"bonds_to_insulator_anions": 2.062, "bonds_to_insulator_cations": 0.125, "bonds_along_the_face": 0.0, "share_with_under_four_bonds": 0.0}, "largest_force_left_ev_angstrom": 0.054, "quench_ps": 14.4, "structure_from_learned_potential": {"lattice_angstrom": [[10.88, 0.0, 0.0], [0.0, 10.88, 0.0], [0.0, 0.0, 32.582]], "sites_fractional": [["Si", 0.9712, 0.9875, 0.4187], ["Si", 0.2637, 0.26, 0.4206], ["Si", 0.0363, 0.5323, 0.416], ["Si", 0.2514, 0.7357, 0.4147], ["Si", 0.518, 0.0588, 0.4271], ["Si", 0.7375, 0.242, 0.4016], ["Si", 0.4722, 0.4691, 0.4213], ["Si", 0.7672, 0.775, 0.4261], ["Si", 0.1285, 0.3742, 0.3769], ["Si", 0.375, 0.1288, 0.3761], ["Si", 0.1266, 0.8803, 0.3791], ["Si", 0.38, 0.6161, 0.375], ["Si", 0.6126, 0.384, 0.3712], ["Si", 0.8778, 0.1166, 0.3696], ["Si", 0.6148, 0.8823, 0.3848], ["Si", 0.8736, 0.6312, 0.3802], ["Si", 0.0033, 0.252, 0.3337], ["Si", 0.2505, 0.0005, 0.3354], ["Si", 0.0005, 0.7533, 0.3359], ["Si", 0.2503, 0.4975, 0.3335], ["Si", 0.4959, 0.2492, 0.3323], ["Si", 0.7412, 0.9911, 0.3346], ["Si", 0.5038, 0.7526, 0.3371], ["Si", 0.7525, 0.5062, 0.3351], ["Si", 0.125, 0.125, 0.2922], ["Si", 0.375, 0.375, 0.2922], ["Si", 0.125, 0.625, 0.2922], ["Si", 0.375, 0.875, 0.2922], ["Si", 0.625, 0.125, 0.2922], ["Si", 0.875, 0.375, 0.2922], ["Si", 0.625, 0.625, 0.2922], ["Si", 0.875, 0.875, 0.2922], ["Si", 0.0, 0.0, 0.2504], ["Si", 0.25, 0.25, 0.2504], ["Si", 0.0, 0.5, 0.2504], ["Si", 0.25, 0.75, 0.2504], ["Si", 0.5, 0.0, 0.2504], ["Si", 0.75, 0.25, 0.2504], ["Si", 0.5, 0.5, 0.2504], ["Si", 0.75, 0.75, 0.2504], ["Si", 0.125, 0.375, 0.2087], ["Si", 0.375, 0.125, 0.2087], ["Si", 0.125, 0.875, 0.2087], ["Si", 0.375, 0.625, 0.2087], ["Si", 0.625, 0.375, 0.2087], ["Si", 0.875, 0.125, 0.2087], ["Si", 0.625, 0.875, 0.2087], ["Si", 0.875, 0.625, 0.2087], ["Si", 0.0, 0.25, 0.167], ["Si", 0.25, 0.0, 0.167], ["Si", 0.0, 0.75, 0.167], ["Si", 0.25, 0.5, 0.167], ["Si", 0.5, 0.25, 0.167], ["Si", 0.75, 0.0, 0.167], ["Si", 0.5, 0.75, 0.167], ["Si", 0.75, 0.5, 0.167], ["Si", 0.125, 0.125, 0.1252], ["Si", 0.375, 0.375, 0.1252], ["Si", 0.125, 0.625, 0.1252], ["Si", 0.375, 0.875, 0.1252], ["Si", 0.625, 0.125, 0.1252], ["Si", 0.875, 0.375, 0.1252], ["Si", 0.625, 0.625, 0.1252], ["Si", 0.875, 0.875, 0.1252], ["Si", 0.9983, 0.9992, 0.0836], ["Si", 0.2541, 0.2488, 0.084], ["Si", 0.9993, 0.4977, 0.0857], ["Si", 0.2574, 0.7476, 0.0811], ["Si", 0.4989, 0.9988, 0.0849], ["Si", 0.7488, 0.2569, 0.0816], ["Si", 0.498, 0.5039, 0.0802], ["Si", 0.7506, 0.7502, 0.0855], ["Si", 0.1291, 0.3796, 0.0454], ["Si", 0.3787, 0.1217, 0.0423], ["Si", 0.1217, 0.8704, 0.0426], ["Si", 0.3873, 0.6338, 0.033], ["Si", 0.6282, 0.3869, 0.0373], ["Si", 0.8796, 0.1307, 0.0418], ["Si", 0.6289, 0.8774, 0.0469], ["Si", 0.8736, 0.6225, 0.0461], ["Si", 0.0318, 0.2326, 0.0036], ["Si", 0.2283, 0.012, 0.0029], ["Si", 0.0108, 0.7248, 0.0038], ["Si", 0.221, 0.5232, 0.0001], ["Si", 0.5209, 0.2319, 0.0015], ["Si", 0.736, 0.0168, 0.0054], ["Si", 0.509, 0.7122, 0.9716], ["Si", 0.7403, 0.5418, 0.9964], ["O", 0.216, 0.6071, 0.8829], ["Al", 0.0677, 0.4247, 0.5957], ["Ge", 0.6682, 0.6864, 0.7125], ["Ge", 0.4361, 0.0888, 0.534], ["O", 0.2532, 0.255, 0.9042], ["O", 0.2063, 0.5005, 0.5935], ["O", 0.825, 0.4878, 0.9601], ["Ge", 0.2651, 0.0349, 0.6697], ["Al", 0.5644, 0.4656, 0.5131], ["O", 0.6731, 0.0647, 0.8553], ["O", 0.1487, 0.2358, 0.7795], ["O", 0.7976, 0.8153, 0.742], ["O", 0.7157, 0.5312, 0.5256], ["O", 0.0369, 0.1047, 0.5389], ["Al", 0.8978, 0.3809, 0.9293], ["Ge", 0.9617, 0.8179, 0.7368], ["Al", 0.5323, 0.1335, 0.6271], ["O", 0.4848, 0.1965, 0.7922], ["N", 0.6219, 0.1164, 0.986], ["Al", 0.5569, 0.0699, 0.8161], ["Ge", 0.9847, 0.565, 0.7847], ["O", 0.9994, 0.0569, 0.4606], ["Ge", 0.5922, 0.0033, 0.9458], ["N", 0.5284, 0.1642, 0.5714], ["N", 0.712, 0.7421, 0.659], ["N", 0.0112, 0.2859, 0.9558], ["Ge", 0.8256, 0.7419, 0.8498], ["O", 0.7304, 0.7377, 0.4736], ["Ge", 0.5819, 0.8481, 0.6533], ["Ge", 0.3233, 0.8879, 0.8259], ["O", 0.6548, 0.5056, 0.8707], ["Ge", 0.1468, 0.3447, 0.9297], ["O", 0.3955, 0.1137, 0.6544], ["Al", 0.6764, 0.2313, 0.5556], ["O", 0.9502, 0.6312, 0.8476], ["Ge", 0.7998, 0.0287, 0.8246], ["Al", 0.1612, 0.1309, 0.5745], ["N", 0.7506, 0.9459, 0.9559], ["O", 0.162, 0.0568, 0.6236], ["O", 0.3538, 0.7872, 0.4485], ["O", 0.7899, 0.9894, 0.689], ["O", 0.0717, 0.3529, 0.6688], ["O", 0.1127, 0.4875, 0.8132], ["N", 0.5548, 0.859, 0.711], ["Al", 0.0848, 0.5491, 0.8648], ["O", 0.5224, 0.4198, 0.702], ["O", 0.1172, 0.6284, 0.989], ["Ge", 0.1658, 0.395, 0.7679], ["O", 0.2248, 0.4785, 0.5088], ["N", 0.4391, 0.0494, 0.473], ["O", 0.2032, 0.1899, 0.4587], ["Ge", 0.0721, 0.1958, 0.6506], ["N", 0.1909, 0.9177, 0.4984], ["Ge", 0.0179, 0.1419, 0.767], ["Al", 0.8361, 0.4963, 0.5659], ["N", 0.6639, 0.2313, 0.6513], ["Al", 0.0383, 0.8728, 0.81], ["O", 0.7064, 0.6932, 0.8164], ["Ge", 0.9616, 0.3806, 0.7069], ["Ge", 0.6624, 0.3465, 0.8757], ["O", 0.5893, 0.7283, 0.5519], ["O", 0.29, 0.9022, 0.6967], ["Al", 0.9172, 0.8274, 0.5755], ["O", 0.17, 0.9229, 0.8324], ["O", 0.9092, 0.1862, 0.6454], ["O", 0.4565, 0.8021, 0.6221], ["Al", 0.845, 0.8446, 0.6644], ["O", 0.4304, 0.6418, 0.937], ["N", 0.3087, 0.7067, 0.5496], ["O", 0.2752, 0.1356, 0.538], ["O", 0.1347, 0.1255, 0.9972], ["O", 0.6789, 0.0151, 0.78], ["O", 0.8018, 0.3197, 0.4392], ["Ge", 0.8757, 0.0664, 0.5411], ["O", 0.3528, 0.8193, 0.7797], ["O", 0.5155, 0.2889, 0.8782], ["O", 0.241, 0.4468, 0.9577], ["O", 0.6837, 0.2918, 0.7489], ["O", 0.3688, 0.3637, 0.4326], ["O", 0.4523, 0.4849, 0.5504], ["Al", 0.4101, 0.2351, 0.9138], ["O", 0.9177, 0.455, 0.6148], ["N", 0.6653, 0.6761, 0.9769], ["N", 0.4295, 0.9214, 0.5371], ["O", 0.9954, 0.4806, 0.4611], ["Al", 0.6954, 0.9415, 0.7315], ["O", 0.8743, 0.8778, 0.4294], ["O", 0.2434, 0.9566, 0.9557], ["O", 0.8429, 0.6807, 0.563], ["Ge", 0.0733, 0.5276, 0.5047], ["O", 0.0334, 0.4322, 0.8982], ["Ge", 0.5673, 0.3277, 0.7882], ["O", 0.7842, 0.2991, 0.9041], ["O", 0.3161, 0.4146, 0.753], ["Al", 0.8132, 0.3269, 0.6303], ["O", 0.6229, 0.9942, 0.6316], ["Ge", 0.8317, 0.2972, 0.784], ["Ge", 0.3675, 0.9238, 0.9248], ["Al", 0.3601, 0.6616, 0.8892], ["Al", 0.3928, 0.8135, 0.7276], ["O", 0.8558, 0.4596, 0.7923], ["Al", 0.1327, 0.0777, 0.4904], ["Ge", 0.7767, 0.7805, 0.9491], ["O", 0.7882, 0.1216, 0.5841], ["O", 0.1486, 0.1281, 0.6945], ["Ge", 0.1642, 0.7919, 0.5348], ["N", 0.8885, 0.8923, 0.8359], ["O", 0.0212, 0.9699, 0.7623], ["O", 0.9883, 0.4566, 0.5448], ["O", 0.4326, 0.9951, 0.8353], ["N", 0.5344, 0.4891, 0.7867], ["O", 0.145, 0.6336, 0.428], ["N", 0.6388, 0.1538, 0.4322], ["Ge", 0.4456, 0.7888, 0.568], ["O", 0.5305, 0.5174, 0.4635], ["O", 0.3321, 0.8299, 0.8827], ["Ge", 0.6553, 0.3299, 0.6952], ["O", 0.8694, 0.9185, 0.618], ["O", 0.453, 0.2857, 0.9619], ["O", 0.7578, 0.7415, 0.898], ["O", 0.4585, 0.66, 0.8475], ["N", 0.0509, 0.4863, 0.7381], ["O", 0.107, 0.2646, 0.5994], ["N", 0.9015, 0.1575, 0.8102], ["O", 0.3993, 0.6506, 0.7191], ["Ge", 0.3036, 0.5383, 0.5528], ["Ge", 0.3528, 0.9069, 0.4861], ["N", 0.9203, 0.2458, 0.7368], ["O", 0.857, 0.9117, 0.5338], ["O", 0.696, 0.3035, 0.8226], ["O", 0.7459, 0.3606, 0.5807], ["O", 0.9858, 0.8005, 0.6855], ["O", 0.8066, 0.4066, 0.6836], ["O", 0.0755, 0.8297, 0.5772], ["Ge", 0.5879, 0.5889, 0.83], ["Al", 0.7837, 0.0642, 0.6376], ["Ge", 0.4406, 0.5122, 0.7393], ["N", 0.0239, 0.729, 0.7779], ["Ge", 0.7209, 0.6952, 0.525], ["O", 0.454, 0.0669, 0.9167], ["O", 0.9325, 0.7677, 0.9633], ["N", 0.4964, 0.8661, 0.9548], ["Al", 0.7082, 0.2431, 0.474], ["O", 0.6136, 0.3129, 0.51], ["O", 0.0638, 0.686, 0.5098], ["O", 0.7827, 0.1648, 0.5128]]}, "structure_after_r2scan": {"lattice_angstrom": [[10.88, 0.0, 0.0], [0.0, 10.88, 0.0], [0.0, 0.0, 32.582]], "sites_fractional": [["Si", 0.9698, 0.9869, 0.4183], ["Si", 0.2637, 0.2609, 0.4196], ["Si", 0.0348, 0.5328, 0.4148], ["Si", 0.2497, 0.7336, 0.4134], ["Si", 0.5181, 0.0574, 0.425], ["Si", 0.7383, 0.2422, 0.4007], ["Si", 0.4723, 0.4687, 0.4197], ["Si", 0.7669, 0.7749, 0.425], ["Si", 0.1268, 0.374, 0.3766], ["Si", 0.3738, 0.129, 0.3753], ["Si", 0.1259, 0.8809, 0.3791], ["Si", 0.3799, 0.6153, 0.3742], ["Si", 0.613, 0.3843, 0.3706], ["Si", 0.8781, 0.1164, 0.3693], ["Si", 0.6143, 0.8814, 0.3844], ["Si", 0.872, 0.6315, 0.3796], ["Si", 0.0031, 0.2515, 0.3333], ["Si", 0.2497, 0.0, 0.335], ["Si", 0.0002, 0.7535, 0.3359], ["Si", 0.2498, 0.4963, 0.3333], ["Si", 0.4962, 0.2492, 0.3321], ["Si", 0.741, 0.991, 0.3345], ["Si", 0.5036, 0.7521, 0.3365], ["Si", 0.7522, 0.5061, 0.3345], ["Si", 0.125, 0.125, 0.2922], ["Si", 0.375, 0.375, 0.2922], ["Si", 0.125, 0.625, 0.2922], ["Si", 0.375, 0.875, 0.2922], ["Si", 0.625, 0.125, 0.2922], ["Si", 0.875, 0.375, 0.2922], ["Si", 0.625, 0.625, 0.2922], ["Si", 0.875, 0.875, 0.2922], ["Si", 0.0, 0.0, 0.2504], ["Si", 0.25, 0.25, 0.2504], ["Si", 0.0, 0.5, 0.2504], ["Si", 0.25, 0.75, 0.2504], ["Si", 0.5, 0.0, 0.2504], ["Si", 0.75, 0.25, 0.2504], ["Si", 0.5, 0.5, 0.2504], ["Si", 0.75, 0.75, 0.2504], ["Si", 0.125, 0.375, 0.2087], ["Si", 0.375, 0.125, 0.2087], ["Si", 0.125, 0.875, 0.2087], ["Si", 0.375, 0.625, 0.2087], ["Si", 0.625, 0.375, 0.2087], ["Si", 0.875, 0.125, 0.2087], ["Si", 0.625, 0.875, 0.2087], ["Si", 0.875, 0.625, 0.2087], ["Si", 0.0, 0.25, 0.167], ["Si", 0.25, 0.0, 0.167], ["Si", 0.0, 0.75, 0.167], ["Si", 0.25, 0.5, 0.167], ["Si", 0.5, 0.25, 0.167], ["Si", 0.75, 0.0, 0.167], ["Si", 0.5, 0.75, 0.167], ["Si", 0.75, 0.5, 0.167], ["Si", 0.125, 0.125, 0.1252], ["Si", 0.375, 0.375, 0.1252], ["Si", 0.125, 0.625, 0.1252], ["Si", 0.375, 0.875, 0.1252], ["Si", 0.625, 0.125, 0.1252], ["Si", 0.875, 0.375, 0.1252], ["Si", 0.625, 0.625, 0.1252], ["Si", 0.875, 0.875, 0.1252], ["Si", 0.9992, 0.9981, 0.0837], ["Si", 0.2552, 0.2467, 0.0839], ["Si", 0.0002, 0.4961, 0.0856], ["Si", 0.2568, 0.7469, 0.0807], ["Si", 0.4996, 0.9981, 0.0849], ["Si", 0.7493, 0.2557, 0.0815], ["Si", 0.4982, 0.5024, 0.0801], ["Si", 0.7527, 0.7469, 0.0855], ["Si", 0.1283, 0.3757, 0.0453], ["Si", 0.3783, 0.1182, 0.0414], ["Si", 0.1185, 0.8671, 0.0421], ["Si", 0.3836, 0.6286, 0.0326], ["Si", 0.6265, 0.3826, 0.0369], ["Si", 0.8798, 0.1282, 0.0415], ["Si", 0.6331, 0.8777, 0.0476], ["Si", 0.8718, 0.617, 0.0453], ["Si", 0.0322, 0.229, 0.004], ["Si", 0.2262, 0.0085, 0.0029], ["Si", 0.0084, 0.7199, 0.0033], ["Si", 0.2179, 0.5182, 1.0], ["Si", 0.5194, 0.2278, 0.0007], ["Si", 0.737, 0.0142, 0.0046], ["Si", 0.5046, 0.7026, 0.972], ["Si", 0.7388, 0.5338, 0.9958], ["O", 0.2157, 0.5999, 0.8788], ["Al", 0.0656, 0.4195, 0.5931], ["Ge", 0.6622, 0.684, 0.7098], ["Ge", 0.4348, 0.0848, 0.5313], ["O", 0.2521, 0.2508, 0.9032], ["O", 0.2043, 0.4945, 0.5914], ["O", 0.8186, 0.4795, 0.9581], ["Ge", 0.2623, 0.0276, 0.6678], ["Al", 0.5617, 0.4617, 0.5112], ["O", 0.6693, 0.0545, 0.8529], ["O", 0.1431, 0.2255, 0.7767], ["O", 0.7928, 0.8077, 0.7394], ["O", 0.7119, 0.528, 0.5248], ["O", 0.0347, 0.101, 0.5376], ["Al", 0.8963, 0.374, 0.9284], ["Ge", 0.9572, 0.809, 0.7347], ["Al", 0.5286, 0.1283, 0.6248], ["O", 0.4817, 0.1866, 0.7887], ["N", 0.6216, 0.1124, 0.9851], ["Al", 0.5529, 0.0616, 0.8143], ["Ge", 0.9787, 0.5563, 0.7841], ["O", 0.9978, 0.0583, 0.46], ["Ge", 0.587, 0.9945, 0.9473], ["N", 0.5261, 0.1592, 0.5693], ["N", 0.7078, 0.7355, 0.6563], ["N", 0.0093, 0.2829, 0.956], ["Ge", 0.8214, 0.7318, 0.8491], ["O", 0.7259, 0.735, 0.4722], ["Ge", 0.5784, 0.8423, 0.65], ["Ge", 0.322, 0.878, 0.8252], ["O", 0.6479, 0.4934, 0.8691], ["Ge", 0.1453, 0.3385, 0.9298], ["O", 0.3941, 0.1051, 0.6533], ["Al", 0.6739, 0.2268, 0.5536], ["O", 0.9481, 0.6215, 0.845], ["Ge", 0.7959, 0.0177, 0.8228], ["Al", 0.1591, 0.126, 0.5727], ["N", 0.7459, 0.9384, 0.9553], ["O", 0.1617, 0.0514, 0.6217], ["O", 0.3537, 0.7815, 0.4474], ["O", 0.7858, 0.9817, 0.6863], ["O", 0.0691, 0.3444, 0.6681], ["O", 0.1079, 0.4767, 0.8114], ["N", 0.5528, 0.8477, 0.7084], ["Al", 0.0833, 0.5389, 0.8632], ["O", 0.5176, 0.4124, 0.7008], ["O", 0.115, 0.624, 0.9879], ["Ge", 0.1588, 0.3858, 0.7659], ["O", 0.2219, 0.4736, 0.507], ["N", 0.4394, 0.0462, 0.4713], ["O", 0.2044, 0.1896, 0.4576], ["Ge", 0.0696, 0.1894, 0.6487], ["N", 0.1896, 0.9144, 0.4952], ["Ge", 0.0115, 0.1321, 0.7646], ["Al", 0.8336, 0.4917, 0.5643], ["N", 0.6604, 0.2261, 0.6492], ["Al", 0.0345, 0.8612, 0.8083], ["O", 0.7035, 0.6816, 0.8155], ["Ge", 0.9565, 0.3727, 0.7051], ["Ge", 0.66, 0.3344, 0.8744], ["O", 0.5926, 0.7311, 0.5526], ["O", 0.2884, 0.8955, 0.6951], ["Al", 0.9175, 0.8233, 0.5725], ["O", 0.1675, 0.9098, 0.8299], ["O", 0.9061, 0.179, 0.6438], ["O", 0.4512, 0.7984, 0.6198], ["Al", 0.8413, 0.8371, 0.6616], ["O", 0.429, 0.6343, 0.9356], ["N", 0.3063, 0.7025, 0.5474], ["O", 0.2726, 0.13, 0.5362], ["O", 0.1375, 0.1252, 0.9953], ["O", 0.6738, 0.0057, 0.7776], ["O", 0.8004, 0.3193, 0.4389], ["Ge", 0.874, 0.0628, 0.5385], ["O", 0.3535, 0.8123, 0.7784], ["O", 0.514, 0.2737, 0.8758], ["O", 0.2388, 0.4428, 0.9569], ["O", 0.6794, 0.2869, 0.7469], ["O", 0.37, 0.3629, 0.4316], ["O", 0.4506, 0.4826, 0.5488], ["Al", 0.4083, 0.2256, 0.9129], ["O", 0.9161, 0.4481, 0.6132], ["N", 0.6623, 0.6671, 0.9762], ["N", 0.4252, 0.9179, 0.5352], ["O", 0.9916, 0.4797, 0.4596], ["Al", 0.6918, 0.9349, 0.729], ["O", 0.873, 0.8779, 0.4302], ["O", 0.2392, 0.9496, 0.9557], ["O", 0.8421, 0.6767, 0.5612], ["Ge", 0.071, 0.5245, 0.5028], ["O", 0.0322, 0.4245, 0.8969], ["Ge", 0.5627, 0.3189, 0.7865], ["O", 0.7871, 0.2914, 0.9007], ["O", 0.3096, 0.4051, 0.7509], ["Al", 0.811, 0.3201, 0.6281], ["O", 0.6201, 0.9895, 0.6295], ["Ge", 0.8264, 0.2874, 0.7823], ["Ge", 0.3639, 0.9151, 0.9254], ["Al", 0.3584, 0.6548, 0.8883], ["Al", 0.3896, 0.8051, 0.726], ["O", 0.8513, 0.4493, 0.7914], ["Al", 0.1334, 0.0766, 0.4887], ["Ge", 0.7731, 0.7731, 0.9492], ["O", 0.7861, 0.1163, 0.5821], ["O", 0.1447, 0.1193, 0.6926], ["Ge", 0.1637, 0.7902, 0.532], ["N", 0.8836, 0.8803, 0.8333], ["O", 0.0169, 0.9606, 0.7603], ["O", 0.9856, 0.453, 0.543], ["O", 0.4268, 0.9901, 0.8336], ["N", 0.529, 0.48, 0.7854], ["O", 0.1438, 0.6326, 0.4278], ["N", 0.638, 0.1533, 0.4302], ["Ge", 0.443, 0.7851, 0.5654], ["O", 0.5298, 0.5172, 0.4623], ["O", 0.33, 0.8231, 0.8822], ["Ge", 0.651, 0.3234, 0.6933], ["O", 0.8672, 0.9118, 0.6155], ["O", 0.4556, 0.2802, 0.9598], ["O", 0.7567, 0.7317, 0.8975], ["O", 0.4558, 0.6549, 0.8459], ["N", 0.0432, 0.4781, 0.7369], ["O", 0.1045, 0.2593, 0.5978], ["N", 0.8952, 0.1458, 0.8071], ["O", 0.3955, 0.6422, 0.718], ["Ge", 0.3009, 0.5345, 0.5507], ["Ge", 0.3522, 0.9041, 0.4835], ["N", 0.9151, 0.2377, 0.735], ["O", 0.8545, 0.9079, 0.5316], ["O", 0.6921, 0.2941, 0.8204], ["O", 0.7439, 0.3553, 0.5789], ["O", 0.981, 0.7935, 0.6835], ["O", 0.8029, 0.3993, 0.6815], ["O", 0.0757, 0.8316, 0.5744], ["Ge", 0.5832, 0.5791, 0.8288], ["Al", 0.7821, 0.0565, 0.6348], ["Ge", 0.4347, 0.5036, 0.7383], ["N", 0.0189, 0.7193, 0.7753], ["Ge", 0.7189, 0.6918, 0.5236], ["O", 0.4495, 0.0577, 0.9169], ["O", 0.9299, 0.7602, 0.9623], ["N", 0.4919, 0.8569, 0.955], ["Al", 0.7058, 0.2413, 0.4724], ["O", 0.6101, 0.309, 0.5085], ["O", 0.061, 0.6822, 0.5094], ["O", 0.7791, 0.1612, 0.5112]]}, "definitions": "The barrier for holes is the channel's valence edge less the insulator's, and that for electrons is the insulator's conduction edge less the channel's. By our own rule, the glass's valence edge passes over one filled level for every 20 anions, which in oxides usually puts it 0.2 to 0.7 eV under the highest, and with nitrogen can put it further. Its conduction edge passes over up to as many empty levels that are spread over fewer than ten atoms.", "notes_on_the_results": {"why_null": "Most of this design's stacks have no gap, so charge can cross their interfaces and pin the line-up. The mean barriers are left null, as are those of each stack with no gap."}, "run_times": ["r²SCAN and HSE06 on the channel's crystal in our DFT code (8 atoms): 26 s on 16 vCPUs (Intel Xeon).", "melt, quench and vibrations of the glass with PET-MAD, 6 runs (119 atoms): 2,184 to 2,567 s each on 4 vCPUs (AMD EPYC).", "r²SCAN relaxation of the glass in our DFT code, 6 runs (119 atoms): 237 to 521 s each on 16 vCPUs (Intel Xeon).", "levels of the glass in our DFT code, once with HSE06 and twice with dielectric-dependent PBE0, 6 runs (119 atoms): 256 to 928 s each on 16 vCPUs (AMD EPYC, Intel Xeon).", "melt and quench of the insulator on the channel with PET-MAD, 10 runs (234 atoms): 526 to 2,603 s each on 16 vCPUs (AMD EPYC, Intel Xeon).", "r²SCAN relaxation of the stack in our DFT code, 10 runs (234 atoms): 200 to 549 s each on 16 vCPUs (AMD EPYC, Intel Xeon)."]}